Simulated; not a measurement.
{"formula": "LaSiBO5", "space_group": "P3_1", "property": "vacancy", "of": {"defect": "O vacancy", "site": ["O", "3a", 0.5458, 0.3987, 0.6716], "charge": 0}, "method": {"name": "r²SCAN supercell, relaxed in a fixed cell", "program": "dft", "known_error": "In 25 pure metals the vacancy's energy was 0.3 eV from the measured one on average and up to 1.1 eV off, and O's in twelve oxides 0.8 eV and up to 1.9; no alloy or metallic compound was checked, and of magnetic compounds only two oxides, whose O vacancies were 0.3 and 0.9 eV too high."}, "notes": ["It is in a supercell of 72 atoms that repeats every 9.6 Å.", "In the compound the chemical potential of O is at most its element's, and wherever it is lower, the vacancy costs less by as much.", "Only the neutral defect was calculated, though in a crystal with a gap a charged one may cost less.", "An element's sites are numbered in the order in which the structure lists them.", "The remaining notes are on the crystal's structure and ground state.", "The gap in r²SCAN is typically 20 to 30% too narrow, by our tests."], "caution": "The crystal's structure or ground state is in some doubt; see the notes after the results.", "values": {"formation_energy_with_its_atom_put_in_its_element_eV": 5.91, "the_same_with_no_atom_moved_eV": 6.27, "element_as": "O₂ molecules", "change_of_net_moment_muB": 0.0}, "structure": {"cell": {"a": 6.89, "c": 6.738}, "sites": [["La", "3a", -0.0008, 0.4093, 0], ["Si", "3a", -0.002, 0.4135, 0.5016], ["B", "3a", 0.1011, 0.1133, 0.3123], ["O", "3a", -0.0513, 0.9476, 0.4518], ["O", "3a", 0.1348, 0.6068, 0.6611], ["O", "3a", 0.1532, 0.3465, 0.361], ["O", "3a", 0.3324, 0.1414, 0.3137], ["O", "3a", 0.5458, 0.3987, 0.6716]], "relaxed_in": "r²SCAN", "starting_structure": "a measured one from the Crystallography Open Database"}, "ground_state": {"method": "r²SCAN", "program": "dft", "energy_above_hull_meV_per_atom": 0, "magnetic_order": "none"}, "notes_on_the_results": {"notes": ["Of the sites that DFT relaxed, the cheapest is O5.", "Relaxing moves the nearest atom, Si, by 0.20 Å inwards.", "The crystal's gap in r²SCAN is 5.19 eV, and the vacancy leaves 2.0 electrons in it, about 1.7 eV above the valence band. Its empty levels lie down to about 0.2 eV under the conduction band.", "A learned potential (PET-OMat) gave DFT its first guesses, and found no other low minimum by pushing the atoms around this vacancy. Also relaxed: O2, 0.02 eV higher (its largest move is Si's 0.21 Å and its highest filled level lies about 1.6 eV above the valence band); O1, 0.10 eV higher (its largest move is O's 0.85 Å, its shortest new contact is B–B at 1.91 Å and its highest filled level lies about 1.1 eV above the valence band); O3, 0.29 eV higher (its largest move is Si's 0.34 Å, its shortest new contact is B–Si at 2.39 Å and its highest filled level lies about 0.9 eV above the valence band); O4, 0.34 eV higher.", "The remaining notes are on the crystal's structure and ground state.", "The crystal's relaxation moved far from the starting structure."]}, "run_times": {"this_property": ["The learned potential PET-OMat, relaxations of a supercell with a vacancy (71 atoms, 5 defect positions): 1.8 min on 16 vCPUs (AMD EPYC).", "r²SCAN relaxation in a fixed cell, 9 runs (9 k-points): from 21 s (72 atoms, 6 steps) to 42 s (71 atoms, 9 steps) on 16 vCPUs (AMD EPYC), summing to 4.5 min.", "r²SCAN single point, 24 runs (71 atoms): from 11 s (9 k-points) to 42 s (3×3×3 k-mesh) on 16 vCPUs (AMD EPYC), summing to 9.4 min.", "r²SCAN single point (24 atoms, 81 k-points): 17 s on 4 vCPUs (AMD EPYC).", "r²SCAN single point (24 atoms, 3×3×3 k-mesh): 14 s on 4 vCPUs (Intel Xeon Platinum 8488C).", "Together these used 4.2 vCPU-hours.", "Its runs, timed or not, include those on the perfect crystal, but not any shared ones behind its element's energy."]}}